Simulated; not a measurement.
{"formula": "Y3BiO7", "space_group": "P-1", "property": "point defect", "of": {"defect": "Sn on Bi's site", "site": ["Bi", "1b", 0, 0, 0.5]}, "method": {"name": "HSE06 supercell at one k-point, with the atoms held where r²SCAN left them after a search in PBEsol, and corrected for its size", "program": "VASP 6.6.1, with our DFT code for the band gap and the permittivities, and pydefect 0.10.1 for the correction"}, "notes": ["Only the nearest neighbours are listed, so longer bonds may be left out.", "In such a compound of Bi, HSE06's gap may be too wide as well as too narrow, and the levels' depths err with it.", "The remaining notes are on the crystal's structure and ground state.", "The gap in r²SCAN is typically 20 to 30% too narrow, by our tests."], "caution": "Some of these results are doubtful; see the notes after them.", "structure": {"cell": {"a": 6.497, "b": 6.488, "c": 7.643, "alpha": 73.1, "beta": 89.69, "gamma": 81.3}, "sites": [["Y", "2i", 0.2651, 0.4768, 0.3869], ["Y", "2i", 0.271, 0.4629, 0.8827], ["Y", "2i", 0.462, 0.9944, 0.2516], ["Bi", "1a", 0, 0, 0], ["Bi", "1b", 0, 0, 0.5], ["O", "2i", 0.0672, 0.6517, 0.6206], ["O", "2i", 0.0741, 0.6708, 0.0366], ["O", "2i", 0.1209, 0.9013, 0.2754], ["O", "2i", 0.2964, 0.0712, 0.5145], ["O", "2i", 0.2996, 0.0759, 0.9517], ["O", "2i", 0.4436, 0.3515, 0.1671], ["O", "2i", 0.4545, 0.3624, 0.6555]], "relaxed_in": "r²SCAN", "starting_structure": "a guess, made by putting other elements into another crystal's structure, and relaxing or resizing it with learned potentials"}, "values": {"host_band_gap_eV": 3.05, "stable_charges": null, "transition_levels": [{"charges": "0/-1", "above_valence_band_eV": null, "below_conduction_band_eV": null}]}, "ground_state": {"method": "r²SCAN", "program": "our DFT code", "energy_above_hull_meV_per_atom": 0, "magnetic_order": "none"}, "notes_on_the_results": {"notes": ["Charges from +1 to −1 were calculated, in a supercell of 66 atoms whose images lie 9.9 Å apart. There, at one mean-value k-point, away from Γ, VASP relaxed ten defect structures with PBEsol, and then, with r²SCAN, the best at each charge that the defect held. A relaxation stops, often at its first step in the second functional, once it is predicted to gain under 4 meV more in the first or 8 meV in the second, and that gain is counted. One that runs out of steps may have up to 50 meV left. The size correction (after Kumagai and Oba) uses a static permittivity of 15 to 21 by axis. Of two sites it is on the one that is lowest at a charge of −1, by 0.05 eV in PBEsol. Its other charges were started only there, and on another site its levels may differ.", "VASP then ran HSE06 on two of the defect's structures and on the perfect cell, with the atoms held. Those are the states that were stable in r²SCAN or might become so, and the hybrid hasn't tested any other charge. The valence-band top is the perfect cell's highest level, moved by r²SCAN's step from its k-point to the true top, and the gap of 3.0 eV is HSE06's by our DFT code. These values leave out spin–orbit coupling, which widens the ground state's gap by 0.04 eV.", "The study in r²SCAN has these doubts. A hole traps itself beside it by 0.89 eV, and in the perfect crystal by 0.78 eV, so the defect hardly binds it, and the energy and levels at a charge of 0 aren't counted. The hybrid ran only on its structures, so a level beside a charge of 0 isn't settled here either.", "As the Fermi level rises through the gap, the defect's charge seems to go from 0 to −1. (0/−1) isn't settled, and came out 0.68 eV above the valence-band top and 2.37 eV below the conduction-band bottom. No positive state was found to be stable in the gap (but no starting structure put a second hole into the first one's distortion).", "Counting from the valence-band top, the study from r²SCAN's energies, in the same gap, has (0/−1) at 0.89 eV. That study's energy at a charge of 0 isn't plain r²SCAN's, whose self-interaction tends to spread a carrier. The trapped hole's energy is taken from its orbital, as calculated in the same structure without that carrier. Not all of that study's levels are settled.", "At a charge of −1, it has 6 O at 2.03 to 2.16 Å, where Bi had 6 O at 2.06 to 2.15 Å. At a charge of 0, with one unpaired electron and 63% of the atoms' spin on one O, it has 6 O at 2.01 to 2.23 Å, where Bi had 6 O at 2.06 to 2.15 Å.", "With self-interaction taken out, the study in r²SCAN traps a hole 0.89 eV from the valence-band top, at a charge of 0. Methods can differ by half an eV or more on such a carrier, even on one structure.", "The remaining notes are on the crystal's structure and ground state.", "Learned potentials relaxed some other structures of this formula and put them higher, and DFT didn't calculate them, so one may still be lower."], "on_the_method": {"known_error": "Only two deep acceptors' levels were checked, which were 0.06 and 0.13 eV deeper than measured."}}, "run_times": {"this_property": ["Our DFT code, r²SCAN single point (22 atoms, 36 k-points): 11 s on 4 vCPUs (AMD EPYC).", "Our DFT code, HSE06 single point with band energies (22 atoms, 36 k-points, bands at 1 k-point): 3.3 min on 16 vCPUs (AMD EPYC).", "Our DFT code, r²SCAN single point with band energies (22 atoms, 75 k-points, bands at 4 k-points): 8 s on 16 vCPUs (AMD EPYC).", "Our DFT code, r²SCAN DFPT Γ-point phonons, permittivity and Born charges with their ground state (22 atoms, 60 k-points, further k-points of its own for the field's response): 93 s on 16 vCPUs (AMD EPYC).", "pydefect, finite-size charge corrections, 16 runs: 2 to 5 s each on 4 vCPUs, summing to 41 s.", "Its runs, timed or not, include those on the perfect crystal, and the semilocal search for the defect's structures."]}}